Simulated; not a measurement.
{"formula": "SrPdIn2", "space_group": "Cmcm", "property": "dilute substitutional solute", "of": {"solute": "Al"}, "method": {"name": "r²SCAN supercell, relaxed in a fixed cell and corrected for its strain", "program": "dft", "known_error": "In pure non-magnetic metals, plain r²SCAN missed 22 measured heats of solution by 0.13 eV on average and up to 0.5, 32 changes of volume by 0.6 Å³ and up to 3.8, with transition metals' the worst, and 18 bindings with a vacancy by 0.07 eV and up to 0.2, and all three heats at saturation were 0.3 to 0.7 eV too high; no compound was checked."}, "notes": ["One atom of Al took the place of one of In or Pd or Sr in a supercell of 48 atoms that repeats every 11.0 Å, and the atoms were relaxed in the fixed cell. Each of three unlike sites was calculated."], "caution": "Some of these results are doubtful; see the notes after them.", "values": {"replaces": "In", "heat_of_solution_from_its_element_eV": -0.43, "chemical_potential_of_the_replaced_atom_for_that_heat_from_its_element_eV": -0.63, "heat_of_solution_at_saturation_eV": 0.5, "change_of_volume_Å3_per_solute_atom": -3.1}, "structure": {"cell": {"a": 4.53, "b": 11.004, "c": 7.934}, "sites": [["Sr", "4c", 0, 0.0592, 0.25], ["Pd", "4c", 0, 0.78, 0.25], ["In", "8f", 0, 0.3461, 0.0548]], "relaxed_in": "r²SCAN", "starting_structure": "a calculated one from the Materials Project"}, "ground_state": {"method": "r²SCAN", "program": "dft", "energy_above_hull_meV_per_atom": 0, "magnetic_order": "none"}, "notes_on_the_results": {"notes": ["Its heat of solution on In is −0.43 eV, counted from fcc Al (space group Fm-3m), so dissolving it gives off heat. That is for the growth of the host that favours the solute most, with a chemical potential, counted from the element at 0 K, of −0.63 eV for In, in equilibrium with solid SrPdIn from the Materials Project. The heat would be 0.42 eV on Pd and 0.75 eV on Sr, in the growth that favours each. So those differences needn't be site preferences. The Al prefers the site of In to that of Pd by 0.85 eV where the host is grown poorest in In, and the site of In to that of Pd by 0.53 eV where it is poorest in Pd or Sr. At saturation the heat on In is 0.50 eV, with chemical potentials, counted from the elements at 0 K, of −0.93 eV for Al and −0.63 eV for In, in equilibrium with solid SrIn₂ from the Materials Project, solid PdAl from the Materials Project and solid SrPdIn from the Materials Project. The higher the heat at saturation, the less dissolves.", "With the Al on In, relaxing moves the nearest atoms: 3 Pd by 0.11 Å inwards; 3 In by under 0.01 Å on average. The Al ends 0.27 Å off the site, and as nearest neighbours has 3 Pd at 2.60 to 2.64 Å and 3 In at 3.02 to 3.08 Å. By the cell's stress and the host's bulk modulus, each atom of Al would shrink the crystal by 3.1 Å³, or 13% of a mean atom's volume. This state has no moments, and no run started with one on the solute.", "On Pd the Al would change the volume by +5.3 Å³, and has 6 In at 2.84 to 2.91 Å and 3 Sr at 3.22 to 3.37 Å. On Sr it would change the volume by −9.0 Å³, ends 0.82 Å off the site, and has 2 Pd at 2.52 to 2.63 Å.", "No site between the atoms was calculated. Each cell was relaxed again after the Al had been pushed 0.3 Å off its place, so that no symmetry could hold it. That lowered the cell's energy by 0.05 eV for the lone Al on Sr, and the results above are for that form. A lower form may still have been missed. Zero-point motion and the entropy of vibrations are left out."]}, "run_times": {"this_property": ["Choice of a supercell: 3 s on 16 vCPUs (AMD EPYC).", "r²SCAN single point, 11 runs: from 27 s (8 atoms, 864 k-points) to 2.8 min (48 atoms, 144 k-points) on 16 vCPUs (AMD EPYC), summing to 14 min.", "r²SCAN relaxation in a fixed cell, 10 runs (48 atoms, 16 k-points): from 36 s (4 steps) to 92 s (5 steps) on 16 vCPUs, summing to 9.0 min.", "Together these used 6.3 vCPU-hours.", "Its runs, timed or not, include those on the perfect crystal, but not any shared ones behind its elements' energies and its competing phases."]}}